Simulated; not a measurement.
{"formula": "KMnPuSe3", "space_group": "Cmcm", "property": "magnetic ordering temperature, exchange couplings and magnons", "method": {"name": "r²SCAN linear response, with a classical Monte Carlo", "program": "The DFT code and UppASD 6.0.2", "known_error": "On insulators it came within a fifth of the measured ordering temperature for 10 of 16 in our first test, but within a quarter for only 3 of 11 in a second, where it gave 0.5 to 5 times the measured one."}, "notes": ["These values belong to the calculated collinear order, which may well not be the real one, and another order would have others.", "The spins are turned slightly, with all the electrons free to relax, and the energy is mapped on E = −Σ J e·e over pairs of unit vectors, so a positive J favours parallel spins.", "The response is on a k-mesh of 40 points, with 252 empty bands and a smearing of 0.05 eV.", "The Curie–Weiss temperature is much rougher than an ordering temperature, and can have the wrong sign where couplings compete.", "With the same couplings, quantum spins S would have mean-field and Curie–Weiss temperatures (S + 1)/S times as large as these classical ones.", "For Cr, Mn, Fe and Ni, r²SCAN's couplings are about 1.1 to 1.7 times too strong (judging by Alaei et al., arXiv:2504.15764). Classical spins order too low, which partly hides that in the temperature.", "The remaining notes are on the crystal's structure and ground state.", "A partly filled 5f shell has several states in r²SCAN, and a calculation can end in one that is up to 0.1 eV per atom above the lowest, with another gap and another ranking of the magnetic orders.", "r²SCAN puts the filled 5f levels of plutonium too high and the empty ones too low, so the real gap may be much wider than r²SCAN's.", "With spin–orbit coupling a gap in r²SCAN+rVV10 is usually too narrow, so it needn't be nearer the real one than the gap without.", "r²SCAN+rVV10 can choose the wrong magnetic order, or give one to a crystal that really has none."], "caution": "Some of these results are doubtful; see the notes after them.", "structure": {"cell": {"a": 4.244, "b": 14.241, "c": 11.226}, "sites": [["K", "4c", 0, 0.2542, 0.25], ["Mn", "4c", 0, 0.5354, 0.25], ["Pu", "4a", 0, 0, 0], ["Se", "4c", 0, 0.9341, 0.25], ["Se", "8f", 0, 0.3689, 0.5658]], "relaxed_in": "r²SCAN+rVV10", "starting_structure": "a calculated one from the Alexandria database"}, "values": {"neel_temperature_K": null}, "ground_state": {"method": "r²SCAN+rVV10", "program": "dft", "energy_above_hull_meV_per_atom": 20, "magnetic_order": "antiferromagnetic"}, "notes_on_the_results": {"notes": ["Because of the f moments of Pu, none of the figures below is given as a value.", "In this calculation it is an insulator. Its spins are Mn 4.80 and Pu 5.00 μB, with what they induce around them. Spin–orbit coupling is left out, and the functional describes the f moments of Pu badly, so what follows may be far from the truth.", "The chief couplings in meV, each with the first atom's number of such neighbours and how their spins lie: Mn–Pu −8.2 (2 at 3.55 Å, opposed), +5.3 (2 at 3.55 Å, parallel); Mn–Mn −18.5 (2 at 4.24 Å, opposed), −4.6 (2 at 5.70 Å, opposed), −4.6 (2 at 7.11 Å, parallel), −2.0 (2 at 7.11 Å, parallel), −0.21 (2 at 8.57 Å, parallel), −0.15 (2 at 8.57 Å, opposed); Pu–Pu +6.2 (2 at 4.24 Å, opposed), +2.8 (2 at 5.61 Å, parallel).", "All of one atom's couplings add up to: Mn +59.7, Pu +20.5 meV. In such a sum each counts as positive where it favours this order. The model fades them out between 7 and 14 Å, and each sum is of the faded ones, though the chief couplings are given whole. Pairs that the crystal's symmetry relates have different couplings in this order, which no Heisenberg model on a rigid lattice would give. The couplings are therefore averaged for all but the magnons, and then add up to: Mn +33.3, Pu −6.25 meV. In the model, parallel spins lie 20 meV per spin above this order, with the structure held.", "Cooled in UppASD, the model ends in a spiral or canted state, 8.2 meV per spin below this order. That gain is 54.9% of the cooled state's energy. In that state the Pu–Pu pairs at 4.24 Å that are opposed in this order have a mean cosine of +1.00, and the Mn–Mn pairs at 7.11 Å that are parallel in this order have a mean cosine of −0.99.", "In a classical Monte Carlo (UppASD) the cooled state orders at 35 K, against 159 K in mean field. That state isn't the collinear order that was calculated. Couplings from small turns may not hold so far from the calculated order, so they suggest only that turning some spins would lower it. In one direction its order has next to no stiffness, since its layers or chains are hardly coupled or since couplings cancel, and a lone layer or chain of such spins never quite orders. So the Monte Carlo's figure is only an estimate: the temperature at which the order spreads across the finite sample that was simulated, or across one of its layers. Whether and where the real crystal orders would depend on its anisotropy and on quantum fluctuations, which are left out. The Curie–Weiss temperature is −96 K for these classical spins.", "The remaining notes are on the crystal's structure and ground state.", "The ground state's moments on plutonium are the spins alone, without the orbital moments that spin–orbit coupling brings. The real moments on plutonium, and their order, may be quite different, or they may vanish.", "The ground state's band edges weren't searched for again with spin–orbit coupling, so its gap with that may be too wide."]}, "run_times": {"this_property": ["r²SCAN single point (24 atoms, 24 k-points, spin-polarised, light settings): 79 s on 16 vCPUs (Intel Xeon).", "r²SCAN single point with exchange couplings (24 atoms, 40 k-points, spin-polarised): 31 min on 32 vCPUs (Intel Xeon).", "UppASD, classical Heisenberg Monte Carlo temperature scan with the model's ground state and spin waves (8 spins and 512 couplings per cell, supercells of some thousands of spins): 63 s on 16 vCPUs (AMD EPYC).", "Together these used 17 vCPU-hours."]}}